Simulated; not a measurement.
{"formula": "MnGaO3", "space_group": "Cmcm", "property": "magnetic ground state among collinear orders", "method": {"name": "r²SCAN+U (U = 1.7 eV on Mn)", "program": "dft", "known_error": "On oxides and halides with a U in our tests, it told rightly whether a magnet has a net moment or is an antiferromagnet in 158 of 184, missed measured ordered moments by 0.3 μB on average, and gave an order to 10 of 11 that really have none. Its competing phases and elements may have used any of our builds. Put on one zero, their energies agreed within 0.13 meV per atom in nine of ten, but about one magnetic run in fifty ended in another state."}, "notes": ["The moments are spins alone, and a site's is that within a sphere whose radius is about 0.4 of its atom's shortest bond.", "A label such as O2 counts that element's sites, in the structure's order.", "In our tests on oxides, the gap in r²SCAN with a U missed measured ones by 0.5 eV on average, and was about as often too wide as too narrow.", "With a U, an order of the d orbitals can distort a crystal far more than it really does."], "caution": "Some of these results are doubtful; see the notes after them.", "structure": {"cell": {"a": 3.017, "b": 5.866, "c": 11.868}, "sites": [["Mn", "4a", 0, 0, 0], ["Ga", "4c", 0, 0.3771, 0.25], ["O", "4c", 0, 0.0584, 0.25], ["O", "8f", 0, 0.3657, 0.0826]], "relaxed_in": "r²SCAN+U (U = 1.7 eV on Mn)", "starting_structure": "a calculated one from the Alexandria database"}, "values": {"magnetic_order": "antiferromagnetic", "kind_of_order_is_decided_in_this_method": true, "net_moment_μB_per_formula_unit": 0.0, "site_moments_μB": {"Mn": [3.43, -3.43], "O2": [0.04, -0.04]}, "list_of_orders_from_another_structure_or_filling": [{"order": "parallel spins", "energy_meV_per_magnetic_atom": 0}, {"order": "spins opposed in none of the Mn–Mn pairs at 3.21 Å, none at 5.56 Å and half at 5.87 Å", "energy_meV_per_magnetic_atom": 2.3}, {"order": "spins opposed in none of the Mn–Mn pairs at 3.21 Å, none at 5.56 Å and all at 5.87 Å", "energy_meV_per_magnetic_atom": 7.3}, {"order": "spins opposed in 1/3 of the Mn–Mn pairs at 3.21 Å, 2/3 at 5.56 Å and none at 5.87 Å", "energy_meV_per_magnetic_atom": 75}, {"order": "the ground state's order (spins opposed in 2/3 of the Mn–Mn pairs at 3.21 Å, 1/3 at 5.56 Å and none at 5.87 Å)", "energy_meV_per_magnetic_atom": 133}]}, "ground_state": {"method": "r²SCAN+U", "program": "dft", "energy_above_hull_meV_per_atom": 47}, "notes_on_the_results": {"notes": ["By their coarse meshes of k-points, the list's energies can be several meV off.", "The runs in the list of orders had another structure, spin state or filling of the orbitals than the ground state, so their energies don't measure the coupling of its spins.", "The crystal's relaxation began in space group P6_3/mmc with 10 atoms in the primitive cell, and didn't keep that symmetry.", "Spins are opposed in all of the Mn–Mn pairs at 3.02 Å and in half at 3.30 Å. The spins form (100) layers 1.5 Å apart, two up and two down. In the usual hexagonal axes of the undistorted crystal, they are (110) layers.", "This is the lowest state found from eight collinear starts. The list's distances and energies, per Mn, are from rougher runs with fewer k-points, on the structure to which parallel spins first relaxed. With the two compared states relaxed and with the full k-points, this state lies 23 meV per Mn below parallel spins. The list leaves out further states, from +125 up.", "This order ends lower than in the list, after a relaxation that strains the crystal by up to 6.2% and shifts atoms by up to 0.32 Å.", "Parallel spins gain 214 meV per Mn by a distortion that changes the crystal's symmetry, to which an opposed order led, and the comparison allows for that.", "The electrons with a U may settle in several states, and this is the lowest that a search found in this cell. The orbitals with a U have less symmetry than the starting structure, and the atoms were free to follow."]}}